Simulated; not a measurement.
{"molecule": "GaCl(NEtMe)", "what": "The cross section and rate for the ionisation of chloro(ethylmethylamido)gallium by electrons, with its polarisability, in the gas", "formula": "C3H8ClGaN", "ligands": {"NEtMe": "ethylmethylamido"}, "about": "Each species is calculated as one molecule in vacuum, in its lowest form found. Molecules are chosen to fill series, and some have never been made.", "series": ["The ions of MCl(NEtMe), in the gas", "The ions of Ga(NEtMe)X, in the gas", "The ions of GaClX, in the gas", "The ions of GaCl₂₋ₙ(NEtMe)ₙ, in the gas"], "method": {"structure": "The lowest form found of the neutral, a doublet, from starts that the learned potential OrbMol-v2 proposed. It was relaxed in ωB97X-D3(BJ), in PySCF.", "cross_section": "The binary-encounter-Bethe (BEB) model of Kim and Rudd (Phys. Rev. A 50, 3954), a formula with no fitted constant, on the binding and kinetic energies of Hartree–Fock orbitals from PySCF 2.15.1. Those are in def2-TZVP. The level with the largest share (98%) of the orbital that ωB97X-D3(BJ)'s ion lacks is moved to ωB97M-V's vertical ionisation energy, as is any that lies above that, and the others keep Hartree–Fock's energies, which are often too deep. The rates depend strongly on those levels, so they're rougher than the peak. It's the total over all the ions that a collision gives, but leaves out excitation followed by autoionisation. Orbitals of like energies are listed together. Atoms beyond Ne have that basis uncontracted, and SBKJC core potentials, after Huo and Kim (Chem. Phys. Lett. 319, 576). Ionisation from those cores is left out.", "on_G₀W₀'s_levels": "The same sum, on ωB97X-D3(BJ)'s orbitals in that basis, with their binding energies from PySCF's G₀W₀ (density-fitted, by analytic continuation), and with no level moved. Each estimates a band of the photoelectron spectrum, without spin–orbit coupling, though beyond about 20 eV a real band often breaks up into satellites. Levels that DFT puts deeper than 40 eV only keep DFT's energies, and are marked so. A level's make-up is Löwdin's, in the free atoms' orbitals. Each spin has levels of its own, which only roughly stand for the ion's multiplets.", "dipole_and_polarisability": "ωB97M-V without its VV10 term, in PySCF, with all electrons in x2c-TZVPPall and diffuse functions. The polarisability is the electronic part alone, from the dipole in small static fields."}, "checks_against_measurements": ["On 13 measured peak cross sections of main-group molecules (etchants, CO2 and halides of Si, Ga, Ge and Sn), BEB on Hartree–Fock's levels is off by a mean of 1.54 Å² (20.6%), and it misses the limits that were set beforehand (20% in values, 50% in their differences, and 85% of those with the right sign). Its mean signed error is -9.8%, and its largest is 3.71 Å². Its differences between related molecules are 38% off, and 10 of the 11 that are clearly not zero have the right sign. On those 13, BEB on G₀W₀'s levels is off by 22.7%, and misses the limits too. On 7 more (alcohols, oxides of nitrogen and C2H2), which are too few to judge, the two are off by 12.5% and 20.6%, or 16.1% and 19.5% with a rough value for SiMe4.", "The rates, and the cross sections away from the peak, aren't checked.", "On 240 measured photoelectron bands up to 20 eV, of 50 small closed-shell molecules with no metal (matched in order), G₀W₀ is off by a mean of 0.24 eV (1.6%) and at most 1.0 eV, which passes the limit of 3% that was set beforehand. On 58 measured first bands of closed shells, many with heavy atoms, G₀W₀ is off by a mean of 0.15 eV (1.3%) and at most 0.5 eV, which passes the limit of 3% that was set beforehand. Radicals' aren't checked.", "On 16 measured polarisabilities (of hydrides, halides, three metallocenes and OsO4), ωB97M-V is off by a mean of 0.31 Å³ (3.6%), which passes the limit of 6% that was set beforehand, as do its trends. It had no case like this one, so this counts as unchecked."], "vertical_ionisation_energy_eV": {"ωB97M-V": 8.26, "PBE0-D3(BJ)": 8.22, "r²SCAN-D4": 8.26, "B2GP-PLYP-D3(BJ)": 8.18, "CCSD(T)": 8.22}, "Hartree–Fock_orbitals_[binding_eV,kinetic_eV,electrons]": [[9.0, 27.7, 1, "moved to the ionisation energy"], [9.6, 40.8, 2], [12.1, 23.9, 3], [12.2, 22.9, 1], [12.4, 37.3, 1], [13.1, 36.6, 1], [13.7, 28.8, 2], [13.7, 37.3, 2], [14.2, 27.1, 1], [14.6, 30.8, 2], [15.1, 25.2, 1], [15.6, 26.6, 2], [17.0, 31.7, 3], [17.3, 32.1, 1], [17.5, 25.0, 2], [22.2, 38.6, 2], [24.3, 39.3, 2], [27.7, 39.2, 2], [28.5, 29.2, 2], [31.8, 189.1, 2], [32.5, 348.1, 8], [33.2, 203.1, 2], [123.7, 166.7, 6], [179.6, 88.6, 2], [306.0, 436.0, 6], [423.1, 601.9, 2]], "BEB_cross_section_Å²": {"10 eV": 0.251, "12 eV": 0.731, "15 eV": 2.27, "20 eV": 5.8, "30 eV": 10.9, "50 eV": 15.1, "70 eV": 16.0, "100 eV": 15.6, "200 eV": 12.5, "500 eV": 7.52, "1000 eV": 4.64}, "its_peak": {"eV": 74, "Å²": 16.1}, "BEB_rate_coefficient_for_Maxwellian_electrons_m³_per_s": {"kT = 2 eV": {"value": 4.6e-16, "with_the_methods'_highest_and_lowest_ionisation_energies": [4.6e-16, 4.7e-16]}, "kT = 3 eV": {"value": 3.4e-15, "with_the_methods'_highest_and_lowest_ionisation_energies": [3.4e-15, 3.4e-15]}, "kT = 5 eV": {"value": 2.1e-14, "with_the_methods'_highest_and_lowest_ionisation_energies": [2.1e-14, 2.1e-14]}, "kT = 10 eV": {"value": 1.1e-13, "with_the_methods'_highest_and_lowest_ionisation_energies": [1.1e-13, 1.1e-13]}}, "on_G₀W₀'s_levels": {"G₀W₀_levels_[binding_eV,kinetic_eV,electrons,make-up]": [[8.4, 31.3, 1, "35% Ga 4s, 30% Ga 4p"], [8.7, 42.2, 2, "66% N 2p"], [11.4, 24.7, 3, "92% Cl 3p"], [11.5, 23.5, 1, "92% Cl 3p"], [11.7, 39.4, 1, "35% Cl 3p, 26% N 2p"], [12.2, 38.9, 1, "33% Cl 3p, 24% N 2p"], [12.9, 37.7, 2, "64% C 2p"], [13.0, 29.5, 2, "52% C 2p, 45% H 1s"], [13.6, 28.7, 1, "32% Cl 3p, 26% C 2p"], [13.8, 31.5, 2, "52% C 2p, 35% H 1s"], [14.1, 26.6, 1, "34% Cl 3p, 26% C 2p"], [14.7, 27.2, 2, "58% C 2p, 33% H 1s"], [15.8, 33.2, 4, "45% C 2p, 24% N 2p"], [16.2, 25.5, 2, "58% C 2p, 25% H 1s"], [19.8, 42.6, 2, "26% H 1s, 24% C 2p"], [21.6, 42.1, 2, "40% C 2s, 32% H 1s"], [24.2, 66.5, 2, "43% C 2s, 22% H 1s"], [24.2, 95.3, 1, "50% Cl 3s, 21% Ga 3d"], [24.4, 113.1, 1, "51% Cl 3s, 26% Ga 3d"], [26.4, 241.9, 2, "69% Ga 3d, 26% Cl 3s"], [26.5, 345.2, 8, "97% Ga 3d"], [27.8, 61.8, 2, "42% N 2s, 25% C 2s"], [105.6, 165.6, 6, "100% Ga 3p", "DFT's"], [156.4, 87.9, 2, "100% Ga 3s", "DFT's"], [280.1, 435.5, 6, "99% C 1s", "DFT's"], [392.1, 601.4, 2, "100% N 1s", "DFT's"]], "BEB_cross_section_Å²": {"10 eV": 0.364, "12 eV": 1.01, "15 eV": 3.01, "20 eV": 7.05, "30 eV": 12.6, "50 eV": 17.0, "70 eV": 17.9, "100 eV": 17.4, "200 eV": 13.9, "500 eV": 8.33, "1000 eV": 5.14}, "its_peak": {"eV": 72, "Å²": 17.9}, "BEB_rate_coefficient_for_Maxwellian_electrons_m³_per_s": {"kT = 2 eV": 6e-16, "kT = 3 eV": 4.3e-15, "kT = 5 eV": 2.6e-14, "kT = 10 eV": 1.3e-13}, "agreement": "Its first level, at 8.39 eV, is 1% above ωB97M-V's vertical ionisation energy without its spin–orbit shift. Its peak is 12% above that on Hartree–Fock's levels, and its rate at kT = 3 eV is 28% above theirs."}, "in_ωB97M-V": {"dipole_moment_D": 3.06, "mean_polarisability_Å³": 14.1}, "atoms_in_ωB97X-D3(BJ)_Å": "Ga 0.000 0.000 0.000; Cl 1.971 -0.094 -0.918; C -2.500 -0.041 1.809; C -1.255 -0.432 2.590; N -0.050 -0.428 1.780; C 1.146 -0.801 2.517; H -2.683 -0.737 0.973; H -3.389 -0.058 2.459; H -2.409 0.977 1.395; H -1.127 0.260 3.446; H -1.400 -1.439 3.029; H 2.028 -0.781 1.862; H 1.330 -0.107 3.359; H 1.055 -1.821 2.937", "run_times": ["ωB97X-D3(BJ) relaxations of a neutral species, with its vibrations, and its single points in four functionals and with spin–orbit coupling, and its ions at that structure, its Hartree–Fock orbitals and its dipole in small fields, in PySCF (14 atoms): 839 s on 8 vCPUs (AMD EPYC).", "ωB97X-D3(BJ) single points of a neutral and its cation, with the neutral's Hartree–Fock orbitals and G0W0 levels, in PySCF (14 atoms): 222 s on 4 vCPUs (AMD EPYC)."]}